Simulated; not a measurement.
{"formula": "KBaMnCl5", "space_group": "C2/c", "property": "relaxed structure and formation energy", "method": {"name": "r²SCAN+U+rVV10 (U = 1.7 eV on Mn)", "program": "dft", "known_error": "On oxides and halides with a U in our tests, it missed measured formation enthalpies by 0.03 eV per atom and volumes by 2% on average. Its competing phases and elements may have used any of our builds. Put on one zero, their energies agreed within 0.13 meV per atom in nine of ten, but about one magnetic run in fifty ended in another state."}, "notes": ["A learned potential took the relaxation's first steps, and DFT finished it. No distortion of lower symmetry was looked for, except any that an order of spins or orbitals brings, so the crystal may be unstable against one.", "The hull is built from a list of measured and predicted phases of these elements, in the same method. Most of those were relaxed by a learned potential and then loosely by DFT, which in a few left the potential's cell as it was.", "The energies of the metals with a U, and of O₂, F₂ and Cl₂, each have a shift that is fitted to measured formation enthalpies.", "A label such as Cl1 counts that element's sites, in the structure's order.", "The formation energy is relative to bcc K, bcc Ba, Mn's fitted energy and Cl₂'s fitted energy.", "Our list of phases has no other structure of this formula, so none was compared.", "In our tests on five chlorides and bromides, the gap in r²SCAN with a U was up to 1.5 eV too narrow.", "r²SCAN+U+rVV10 can choose the wrong magnetic order, or give one to a crystal that really has none."], "caution": "Some of these results are doubtful; see the notes after them.", "values": {"formation_energy_eV_per_atom": -2.176, "energy_above_hull_meV_per_atom": 131, "band_gap_eV": 4.72, "gap_is_direct": true, "least_direct_gap_eV": 4.72, "density_g_per_cm3": 2.52, "volume_Å3_per_atom": 33.64, "magnetic_order": "ferromagnetic", "kind_of_order_is_decided_in_this_method": false, "net_moment_μB_per_formula_unit": 5.0, "dimensions_of_bonding": 3, "is_polar": false, "nearest_neighbours_Å": {"Mn–Cl": 2.37, "Ba–Cl": 2.95, "K–Cl": 3.03}, "neighbours": {"K": "7 Cl (5 at 3.03 to 3.22 and 2 at 3.92 Å) [2 more Cl at 4.37 Å]", "Ba": "6 Cl (2 at 2.95, 2 at 3.06 and 2 at 3.13 Å) [BaCl₆ octahedron, angles 83 to 97°]", "Mn": "4 Cl (2 at 2.37 and 2 at 2.38 Å) [MnCl₄ tetrahedron, angles 105 to 115°]", "Cl1": "2 Ba at 2.95 Å and 1 K at 3.03 Å", "Cl2": "1 Mn at 2.37 Å, 1 Ba at 3.06 Å and 1 K at 3.11 Å", "Cl3": "1 Mn at 2.38 Å, 1 Ba at 3.13 Å and 2 K at 3.22 and 3.92 Å"}, "shortest_distances_of_other_pairs_Å": {"K–Mn": 4.0}, "lowest_mixture_of_other_formulas": [{"formula": "KMnCl3", "space_group": "Pnma", "share_of_atoms": 0.625, "formation_energy_eV_per_atom": -1.919, "structure_is_from": "the Materials Project"}, {"formula": "BaCl2", "space_group": "Pnma", "share_of_atoms": 0.375, "formation_energy_eV_per_atom": -2.955, "structure_is_from": "the Materials Project"}], "energy_above_that_mixture_meV_per_atom": 131}, "structure": {"cell": {"a": 9.026, "b": 12.556, "c": 10.041, "beta": 108.9}, "sites": [["K", "4e", 0, 0.3641, 0.25], ["Ba", "4a", 0, 0, 0], ["Mn", "4e", 0, 0.6827, 0.25], ["Cl", "4e", 0, 0.123, 0.25], ["Cl", "8f", 0.1493, 0.2021, 0.6566], ["Cl", "8f", 0.1513, 0.43, 0.9353]], "relaxed_in": "r²SCAN+U+rVV10 (U = 1.7 eV on Mn)", "before_relaxation": {"source": "a calculated one from the Alexandria database", "space_group": "C2/c", "cell": {"a": 9.333, "b": 12.6, "c": 10.691, "beta": 111.19}, "sites": [["K", "4e", 0, 0.3528, 0.25], ["Ba", "4a", 0, 0, 0], ["Mn", "4e", 0, 0.6805, 0.25], ["Cl", "4e", 0, 0.1094, 0.25], ["Cl", "8f", 0.1369, 0.2076, 0.6548], ["Cl", "8f", 0.1524, 0.4356, 0.9211]]}}, "notes_on_the_results": {"notes": ["The lowest orders that were compared lie within 1 meV per magnetic atom of each other, so in this method the crystal would order only below about 10 K, if at all, unless other pairs of spins couple more strongly.", "Through its 6 Cl, Ba shares corners with 2 Ba (Ba–Cl–Ba 117°) and 4 Mn. Through its 4 Cl, Mn shares corners with 4 Ba. That count leaves out K.", "The magnetic order is undecided, since the lowest states are too close to rank with confidence.", "The gap depends on the order: in r²SCAN+U+rVV10 and on the same k-points, another state, with opposed spins and no net moment, has a gap that is 0.22 eV wider.", "Occupations of the d shells' natural orbitals, out of 1 for each spin, with U = 1.7 eV on Mn: Mn, majority 1.00 × 2, 0.99 × 3 and minority 0.08, 0.07, 0.06, 0.04, 0.03.", "The band gap is direct, at Γ. Both edges of the gap belong to the majority spin."]}, "run_times": {"relaxation_and_ground_state": ["The learned potential PET-OMat, first guess at the structure, which DFT may not use (16 atoms): 10 s on 4 vCPUs (AMD EPYC).", "r²SCAN+U+rVV10 single point, 10 runs (spin-polarised): from 5 s (32 atoms, 6 k-points, light settings) to 42 s (16 atoms, 84 k-points) on 16 vCPUs, summing to 2.8 min.", "r²SCAN+U+rVV10 single point, 5 runs (16 atoms, spin-polarised, light settings): from 11 s (12 k-points) to 17 s (16 k-points) on 4 vCPUs (Intel Xeon), summing to 69 s.", "r²SCAN+U+rVV10 relaxation, 2 runs (16 atoms, 18 k-points, spin-polarised): 10 s (7 steps) and 17 s (2 steps) on 16 vCPUs.", "r²SCAN+U+rVV10 single point with band energies, 2 runs (16 atoms, 84 k-points, spin-polarised): 26 s (bands at 5 k-points) and 66 s (bands at 54 k-points) on 16 vCPUs (Intel Xeon).", "Together these used 82 vCPU-minutes."]}}